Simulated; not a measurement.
{"formula": "La2AgAu3Sn4", "space_group": "P-4m2", "property": "optical response and colour of a metal", "method": {"name": "r²SCAN", "program": "dft", "known_error": "In our tests on 21 metals, its reflectance near 633 nm missed the measured one by 4 percentage points in the median, but by 19 to 28 in copper, TiN and AuAl₂, and in an earlier test by 38 in VN."}, "notes": ["The spectrum is that of independent particles, without local fields or spin–orbit coupling. The free electrons' damping isn't calculated, but taken as 0.1 eV. The transitions between bands are smeared by 0.1 eV, and their lifetimes, which would smooth peaks and dips, are left out.", "A reflectance is a flat surface's at normal incidence, and the colour is that of its mirror reflection in daylight. They and ε are means over polarisations. The film is free-standing and has that mean ε, and the sunlight is AM1.5G. The sphere is far smaller than the wavelength, and a value for a range is a mean over photon energy.", "r²SCAN puts the filled d bands of Au too high, so any transitions from them begin too low, in a true metal by some tenths of an eV. r²SCAN misplaces the f levels of La, so the transitions from or to them are unreliable.", "The lowest plasmon is taken as the first energy at which ε₁ rises through zero with an ε₂ under 2, or under 5 if that zero is sharp. The strongest peak of energy loss can lie far higher. Over 8 eV ε₁ often grazes zero, so the plasmon can be many eV wide, and another zero could have counted. Its energy hasn't been tested against measurement."], "structure": {"cell": {"a": 4.619, "c": 11.468}, "sites": [["La", "2g", 0, 0.5, 0.2387], ["Ag", "1a", 0, 0, 0], ["Au", "1b", 0.5, 0.5, 0], ["Au", "2g", 0, 0.5, 0.6378], ["Sn", "1c", 0.5, 0.5, 0.5], ["Sn", "1d", 0, 0, 0.5], ["Sn", "2g", 0, 0.5, 0.8686]], "relaxed_in": "r²SCAN", "starting_structure": "a calculated one from the Alexandria database"}, "values": {"unscreened_plasma_energy_of_free_electrons_eV": 4.1, "least_unscreened_plasma_energy_over_polarisations_eV": 3.21, "polarisation_of_plasmon_and_onset": "across c", "lowest_plasmon_eV": 12.09, "interband_onset_eV": null, "reflectance_percent": {"450 nm": 54, "550 nm": 55, "633 nm": 55, "650 nm": 55}, "permittivity_at_633_nm": {"ε1": -0.1, "ε2": 21}, "interband_ε2": {"0.5 eV": 40, "0.75 eV": 26, "1 eV": 23, "1.25 eV": 25, "1.5 eV": 26, "2 eV": 21, "3 eV": 13, "5 eV": 6.9}, "plasmonic_quality_−ε1/ε2_at_633_nm": 0.0, "colour_CIELAB": {"L*": 79, "a*": 0, "b*": 1, "C*": 1}, "sunlight_absorbed_by_an_opaque_piece_percent": 42, "daylight_through_a_10_nm_film_percent": 22, "width_of_hyperbolic_range_eV": 0.0, "absorption_of_a_small_sphere_in_water_um2_per_um3": {"400 to 700 nm": 15, "700 to 1350 nm": 5.4}, "mean_interband_ε2_from_800_to_2500_nm": 26}, "ground_state": {"method": "r²SCAN", "program": "dft", "energy_above_hull_meV_per_atom": 1, "magnetic_order": "none"}, "notes_on_the_results": {"notes": ["The free electrons' plasma energy is 4.10 eV (4.5 across c and 3.2 along c). The plasmon is given for light polarised across c, where the crystal conducts best. That polarisation's ε₁ first rises through zero at 1.23 eV, but with an ε₂ of 24 that is too damped to count as a plasmon. The lowest zero that is sharp, or has little loss, is the plasmon at 12.09 eV.", "For light polarised across c, the ε₂ of the transitions between bands is already over 1 at 0.3 eV, the lowest energy that is looked at, so no onset is given. A clear window, in which it stays under 1 just above the plasmon, is looked for only where the plasmon lies under 5 eV.", "At 633 nm, by axis, ε is −0.48 + 22i across c and 0.67 + 20i along c. Depending on the polarisation, it reflects 56% across c and 53% along c, a contrast of 3 points.", "The absorption of a small sphere of it in water has no strong, clear peak between 0.5 and 5 eV, but rises to 76 μm² per μm³ by 5 eV. The sphere's plasmon needs ε₁ near −3.5 and a small ε₂.", "From 1.63 eV to 2.22 eV, ε₁ is negative for one polarisation and positive for another, and that is the widest of several such stretches. But to count as hyperbolic it has to be larger in size than ε₂ in both, and no such range is 0.05 eV wide. Within that stretch it comes nearest at 2.01 eV, where ε is −0.90 + 22i across c and 0.73 + 20i along c."]}, "run_times": {"this_property": ["r²SCAN single point with independent-particle optics (10 atoms, 256 k-points, 128-point k-mesh for the optics, 171 bands, k·p interpolation between the k-points): 2.8 min on 4 vCPUs (AMD EPYC)."]}}